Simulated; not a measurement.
{"formula": "Ba3SmRu2O9", "space_group": "P6_3/mmc", "property": "band gap and magnetic moments under pressure", "method": {"name": "r²SCAN, from cells of slightly less and more volume with the shape and atoms relaxed, at 0 K", "program": "our DFT code", "known_error": "In our tests of r²SCAN on nine mostly stiff crystals without moments, the gap's dE/d ln V was on average 1.0 eV from the measured one and its dE/dP 7 meV per GPa, though a soft crystal's error per GPa can be many times that, and those tests say nothing of a magnet's slopes; none of those tests used our PAW files with 4f in the core."}, "notes": ["With 4f held in the core, the band edges are those of the other electrons, and the real crystal may have a 4f level between them.", "The remaining notes are on the crystal's structure and ground state.", "Sm is calculated as trivalent, with its 4f electrons held in the core, so their moment and levels are left out. Its PAW file is pslibrary's, regenerated with an added f projector that was set by agreement with VASP.", "Sm's empty 4f level may really lie below the conduction band, and narrow the gap.", "r²SCAN can choose the wrong magnetic order, or give one to a crystal that really has none."], "caution": "Some of these results are doubtful; see the notes after them.", "structure": {"cell": {"a": 5.942, "c": 14.7}, "sites": [["Ba", "2b", 0, 0, 0.25], ["Ba", "4f", "1/3", "2/3", 0.1032], ["Sm", "2a", 0, 0, 0], ["Ru", "4f", "1/3", "2/3", 0.6632], ["O", "6h", 0.5108, 0.0216, 0.25], ["O", "12k", 0.1771, 0.3542, 0.5917]], "relaxed_in": "r²SCAN", "starting_structure": "a measured one from the Crystallography Open Database"}, "values": {"gap_slope_with_pressure_meV_per_GPa": null, "gap_slope_with_log_volume_eV": null, "least_direct_gap_slope_with_log_volume_eV": 2.46, "log_moment_slope_with_log_volume": 0.15, "hydrostatic_bulk_modulus_GPa": 127}, "ground_state": {"method": "r²SCAN", "program": "our DFT code", "energy_above_hull_meV_per_atom": 0, "band_gap_eV": 0.58, "magnetic_order_without_4f_moments": "antiferromagnetic"}, "notes_on_the_results": {"notes": ["With 2% less and more volume (steps of 0.02 in ln V), and the shape and atoms relaxed, in the same magnetic order, the pressure changes by +2.66 and −2.42 GPa, which is a bulk modulus of 127 GPa. Each 1% of volume changes a by 0.34% and c by 0.32%.", "The r²SCAN gap changes by −37 meV when squeezed and by −38 meV when stretched. Those make no single slope, as the top of the valence bands moves to another k-point when squeezed. The squeezed side alone gives a dE/d ln V of 1.84 eV and the stretched side −1.89, and neither counts as a result.", "The least direct gap changes by −50 meV when squeezed and by +48 meV when stretched, so its dE/d ln V is 2.46 eV and its dE/dP is −19.3 meV per GPa.", "The integral of the spin density's size, which is 0.33 μB per atom, changes by −0.32% when squeezed and by +0.30% when stretched, so d ln m/d ln V is 0.15.", "The remaining notes are on the crystal's structure and ground state.", "Without a U, the gap in r²SCAN of a compound with moments on an open d shell can be several times too narrow.", "The ground state leaves out spin–orbit coupling, which is strong on Ru, and can change or remove the moments, and with them the order and any gap."]}, "run_times": {"this_property": ["Our DFT code, r²SCAN relaxation in a fixed cell, 6 runs (60 atoms, 48 k-points, spin-polarised): from 69 s (2 steps) to 2.9 min (5 steps) on 16 vCPUs (AMD EPYC), summing to 12 min.", "Our DFT code, r²SCAN single point with band energies, 3 runs (60 atoms, 48 k-points, spin-polarised): from 95 s (bands at 36 k-points) to 2.2 min (bands at 41 k-points) on 16 vCPUs (AMD EPYC), summing to 5.6 min.", "Together these used 4.7 vCPU-hours."]}}